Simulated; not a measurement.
{"formula": "SrPd4B", "space_group": "Pnma", "property": "relaxed structure and formation energy", "method": {"name": "r²SCAN", "program": "dft", "known_error": "On alloys and other crystals with few anions or none in our tests, it missed measured formation enthalpies by 0.05 eV per atom and volumes by 1.5% on average. Its competing phases and elements may have used one too. Put on one zero, their energies agreed within 0.13 meV per atom in nine of ten, but about one magnetic run in fifty ended in another state."}, "notes": ["A learned potential took the relaxation's first steps, and DFT finished it. No distortion of lower symmetry was looked for, except any that an order of spins or orbitals brings, so the crystal may be unstable against one.", "The hull is built from a list of measured and predicted phases of these elements, in the same method. Most of those were relaxed by a learned potential and then loosely by DFT, which in a few left the potential's cell as it was.", "In our tests the cohesive energies of 22 transition metals missed by 0.4 eV per atom on average, and a compound carries its elements' errors in proportion.", "The states at the Fermi level are averaged over about 0.1 eV.", "A label such as Pd1 counts that element's sites, in the structure's order.", "Our list of phases has no other structure of this formula, so none was compared."], "values": {"formation_energy_eV_per_atom": -0.555, "energy_above_hull_meV_per_atom": 0, "cohesive_energy_eV_per_atom": 4.62, "band_gap_eV": 0.0, "states_at_fermi_level_per_eV_per_atom": 0.27, "unenhanced_sommerfeld_coefficient_mJ_per_K2_per_mol_of_atoms": 0.64, "density_g_per_cm3": 8.69, "volume_Å3_per_atom": 16.7, "magnetic_order": "none", "dimensions_of_bonding": 3, "is_polar": false, "nearest_neighbours_Å": {"Pd–B": 2.07, "Sr–Pd": 3.03}, "neighbours": {"Sr": "15 Pd at 3.03 to 3.61 Å, 3 B (2 at 3.31 and 1 at 3.56 Å) and 2 Sr at 3.71 Å", "Pd1": "1 B at 2.16 Å, 8 Pd at 2.69 to 3.07 Å and 4 Sr (2 at 3.14 and 2 at 3.55 Å)", "Pd2": "1 B at 2.07 Å, 6 Pd at 2.69 to 2.87 Å and 3 Sr (1 at 3.03 and 2 at 3.12 Å)", "Pd3": "2 B at 2.14 and 2.19 Å (98° apart), 7 Pd at 2.73 to 2.89 Å and 4 Sr (2 at 3.33, 1 at 3.35 and 1 at 3.61 Å)", "B": "6 Pd at 2.07 to 2.19 Å and 2 Sr at 3.31 Å"}, "lowest_mixture_of_other_formulas": [{"formula": "Sr2Pd6B", "space_group": "Fm-3m", "share_of_atoms": 0.75, "formation_energy_eV_per_atom": -0.571, "structure_is_from": "Alexandria"}, {"formula": "Pd2B", "space_group": "Pnnm", "share_of_atoms": 0.25, "formation_energy_eV_per_atom": -0.277, "structure_is_from": "the Materials Project"}], "energy_above_that_mixture_meV_per_atom": -57}, "structure": {"cell": {"a": 6.091, "b": 5.53, "c": 11.9}, "sites": [["Sr", "4c", 0.1899, 0.25, 0.1607], ["Pd", "4c", 0.113, 0.25, 0.7336], ["Pd", "4c", 0.4381, 0.25, 0.5586], ["Pd", "8d", 0.1646, 0.5028, 0.4147], ["B", "4c", 0.099, 0.25, 0.5526]], "relaxed_in": "r²SCAN", "before_relaxation": {"source": "a calculated one from the Materials Project", "space_group": "Pnma", "cell": {"a": 6.15, "b": 5.58, "c": 12.02}, "sites": [["Sr", "4c", 0.1879, 0.25, 0.1597], ["Pd", "4c", 0.1129, 0.25, 0.7333], ["Pd", "4c", 0.4366, 0.25, 0.5594], ["Pd", "8d", 0.165, 0.5029, 0.4145], ["B", "4c", 0.0975, 0.25, 0.5518]]}}, "notes_on_the_results": {"notes": ["The formation energy is relative to fcc Sr (ferromagnetic in r²SCAN, unlike the real metal; the moments lower it by about 8 meV per atom), fcc Pd (ferromagnetic in r²SCAN, unlike the real metal; the moments lower it by about 10 meV per atom) and α-rhombohedral B.", "The relaxed crystal is itself among the listed phases, one from the Materials Project, and the Materials Project or the COD lists a sample in its space group.", "No lower state came from starting with parallel spins."]}, "run_times": {"relaxation_and_ground_state": ["r²SCAN single point, 2 runs (24 atoms): 34 s (80 k-points, light settings) and 45 s (24 k-points, spin-polarised) on 4 vCPUs (AMD EPYC).", "r²SCAN single point, 3 runs (24 atoms): from 16 s (80 k-points, spin-polarised, light settings) to 21 s (216 k-points) on 16 vCPUs (AMD EPYC), summing to 55 s.", "r²SCAN relaxation (24 atoms, 100 k-points, 4 steps): 21 s on 16 vCPUs (AMD EPYC).", "r²SCAN single point with band energies (24 atoms, 120 k-points, bands at 135 k-points): 51 s on 16 vCPUs (AMD EPYC).", "Together these used 39 vCPU-minutes."]}}